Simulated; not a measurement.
{"formula": "Ca6PdSb2", "space_group": "P-62m", "property": "orbital make-up of the electronic states", "method": {"name": "r²SCAN+rVV10, with Löwdin's projections of the states", "program": "our DFT code", "known_error": "In our tests on 61 crystals, our DFT code and VASP agreed within 0.05 eV on a centre and 1 point on a share nine times in ten, but another choice of orbitals often changes a share by 10 to 60% of itself, and typically moves a centre by 0.1 eV, or by 0.3 for an early metal's d and 0.7 for a metal's p."}, "notes": ["Our DFT code projects the states on free atoms' orbitals, made orthogonal by Löwdin's method, and our own script averages over energy, so counts and shares are approximate.", "A shell's centre is the mean energy of the middle 80% of its filled states, over all its element's atoms, and its marks are the means around their 10% and 90% points. Its count includes its share of the bonds, so a formally empty shell has one too.", "Energies are from the Fermi level, and states are counted down to −12 eV, or −17 for Sb 5s and Sb 5p. A shell may have gaps between its marks, so its centre is a mean and needn't be a level. Weight in a distant band can pull a mark far out, and the centre too.", "Densities of states are of both spins, and are converged to about 5%, except beside narrow peaks and in dips. Those at the Fermi level are averaged over about 0.1 eV, so beside a steep edge they take in its tail.", "The empty d shell of Ca is projected on for the shares, and not for the counts.", "The d shell of Ca is wide enough to take in part of the neighbours' states, so its weight at the Fermi level can be too high.", "These states are calculated without spin–orbit coupling, which would split Sb 5p."], "caution": "Some of these results are doubtful; see the notes after them.", "values": {"filled_shells": {"Pd 4d": {"electrons_per_atom": 9.7, "centre_eV": -2.79, "lower_mark_eV": -3.1, "upper_mark_eV": -2.6}, "Sb 5s": {"electrons_per_atom": 1.8, "centre_eV": -9.38, "lower_mark_eV": -9.7, "upper_mark_eV": -7.4}, "Sb 5p": {"electrons_per_atom": 5.0, "centre_eV": -2.53, "lower_mark_eV": -3.6, "upper_mark_eV": -1.3}}, "states_at_the_fermi_level_per_eV_per_atom": 0.47, "mean_states_per_eV_per_atom_in_ranges_from_the_fermi_level": {"−1.5 to 0 eV": 0.35, "−0.3 to 0 eV": 0.56, "0 to 0.3 eV": 0.35, "0 to 1.5 eV": 0.76}, "shares_at_the_fermi_level_percent": {"Ca 3d": 49, "Sb 5p": 8, "Pd 4d": 1, "the rest": 42}, "states_at_the_fermi_level_per_eV_per_atom_of_its_element": {"Ca 3d": 0.34, "Pd 4d": 0.048, "Sb 5s": 0.008, "Sb 5p": 0.16}}, "structure": {"cell": {"a": 8.281, "c": 4.499}, "sites": [["Ca", "3f", 0.4094, 0, 0], ["Ca", "3g", 0.7546, 0, 0.5], ["Pd", "1a", 0, 0, 0], ["Sb", "2d", "1/3", "2/3", 0.5]], "relaxed_in": "r²SCAN+rVV10", "starting_structure": "a calculated one from the Alexandria database"}, "ground_state": {"method": "r²SCAN+rVV10", "program": "our DFT code", "energy_above_hull_meV_per_atom": 51, "magnetic_order": "ferromagnetic", "kind_of_order_is_decided_in_this_method": false}, "notes_on_the_results": {"notes": ["Within 1.5 eV of the Fermi level the density of states, per eV and atom and averaged over about 0.1 eV, is highest (1.41) at +1.00 eV. Within 1.5 eV of the Fermi level it is lowest (0.028) at −1.05 eV.", "The rest of the states lies in shells that aren't named, such as most elements' outer s, or in no orbital, as between the atoms. At the Fermi level it is so large that the named shells are a poor description. Most metals' empty p shells aren't projected on, so their neighbours' counts and shares take in part of that weight.", "The remaining notes are on the crystal's structure and ground state.", "The magnetic order is undecided, since a rougher run with opposed spins, which are slight within the atomic spheres, ended near or below parallel spins and wasn't followed up. DFT often gives a metal weak moments that the real one lacks, so this one's may not be real."]}, "run_times": {"this_property": ["Our DFT code, r²SCAN+rVV10 single point with density of states, 2 runs (9 atoms, 200 k-points, 1,215-point k-mesh for the density of states, spin-polarised): 69 to 73 s each on 16 vCPUs (AMD EPYC).", "Of these, the runs added for the analysis of the shells (methods run: r²SCAN+rVV10) used 18 vCPU-minutes.", "Of these, the runs added for the analysis of the Fermi level (methods run: r²SCAN+rVV10) used 19 vCPU-minutes.", "A calculation may also rest on runs that weren't added for it."]}}